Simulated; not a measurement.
{"subject": "ZnTe with I on 6.25% of the Te sites (1.1×10²¹ cm⁻³)", "series": ["Dopants on 6.25% of the Te sites of ZnTe (1.1×10²¹ cm⁻³)", "I on Te in ZnTe"], "host": {"name": "ZnTe", "space_group": "F-43m", "conventional_vectors_ang": {"a": [6.081, 0.0, 0.0], "b": [0.0, 6.081, 0.0], "c": [0.0, 0.0, 6.081]}, "about": "Its lattice was relaxed beforehand in our DFT code, with r²SCAN+rVV10.", "conduction_edge_at": "Γ", "valence_edge_at": "Γ"}, "cell": {"about": "One neutral dopant in a periodic cell with the undoped lattice, so the dopants form an ordered array, all of them substitutional, with no pairs, clusters or compensating defects. It doesn't show whether so much can be dissolved, or how much of it would be active in a real sample. In particular, one neutral dopant can't form a negative DX centre by taking another's electron.", "formula": "Zn16Te15I", "nearest_dopants_apart_ang": 10.5, "vectors_ang": [[-6.081, 6.081, 6.081], [6.081, -6.081, 6.081], [6.081, 6.081, -6.081]]}, "structure": {"method": "r²SCAN in VASP 6.6.1 (our patched build), on a k-mesh of 3×3×3, through Γ, with our own optimiser. PBEsol first relaxed 6 starts with no symmetry in a cell of 64 atoms: the dopant on its site, with its neighbours moved out or in, with a bond broken in either of two ways, and shaken. r²SCAN then relaxed the lowest few there, each with the symmetry that it nearly had, and the best once more with no symmetry and a bond stretched. The lowest, and up to three others that might be lower at this concentration, were then relaxed in this cell. A form with less symmetry is taken only if it's lower by about 0.03 eV. In r²SCAN, a dopant whose valence differs from the replaced atom's began with a moment, and unless one is given lost it, or was lower without it. A hybrid's own relaxation, which wasn't run, might trap a carrier that this leaves free.", "site": "Te site, beside 4 Zn", "point_group": "-43m", "keeps_the_site's_symmetry": true, "dopant's_move_ang": 0.0, "bonds_ang": ["Zn 2.834", "Zn 2.834", "Zn 2.834", "Zn 2.834"], "the_replaced_atom's_bonds_ang": ["Zn 2.633", "Zn 2.633", "Zn 2.633", "Zn 2.633"], "atoms_near_the_dopant_ang": ["I 0.000 0.000 0.000", "Zn -1.636 1.636 1.636", "Zn -1.636 -1.636 -1.636", "Zn 1.636 -1.636 1.636", "Zn 1.636 1.636 -1.636"]}, "lattice_strain": {"method": "r²SCAN in VASP 6.6.1 (our patched build): the doped cell's stress, less the undoped cell's and corrected for the plane waves' cutoff and the forces left on its atoms, over the host's stiffness. This is the strain that would free the cell, to first order, averaged over the dopant's orientations. It includes the free carriers' own effect. The bands below are at the undoped lattice, and the gap's further change is the undoped host's under this strain, in r²SCAN.", "known_error": "Against measured lattices, for 17 dopants in Si, Ge, diamond, GaAs, GaSb and two oxides, the median error in the strain over the dopants' density was 0.25 Å³, or 9%, with every sign right, which passed our check. In those oxides, Nb's in SrTiO₃ was 1% too large, and Sn's in In₂O₃ 37% too small. It has no layered host. ", "mean_linear_strain_percent": 0.58, "linear_strain_over_the_dopants'_density_ang3": 5.22, "gap's_further_change_eV": -0.089}, "bands": {"method": "Each method is a self-consistent run in VASP 6.6.1 (our patched build) on the structure above, with a Gaussian smearing of 0.08 eV and no spin–orbit coupling. Our own script unfolds its orbitals by projecting them on the host's Bloch states. A doped cell's band edge is where most of the weight of the host's edge state has gone, so the dopant's own states may lie in the gap beyond it. Where the dopant splits degenerate states, an edge or valley is the mean of those that fold onto one k-point of the cell. Changes are from the same cell with no dopant, and an edge's own shift is against the mean potential at the cores of the host's atoms beyond the dopant's neighbours. A share on an atom is that of the weight within all the atoms' spheres. Carriers count as free where over half of their orbital (or 35%, if that gives a whole number of them) lies on the host's few states nearest the edge, or nearly all on its nearest dozen, and the edge itself holds some. Two filled orbitals that share one such state evenly count as one. The plane waves reach 430 eV, with the PAW files I_GW, Te_GW and Zn_GW. The undoped host's Fermi surface for that many carriers comes from fine k-meshes of its primitive cell, in the same method, at 0 K, and gives the rigid bands' values. The unfolded band's shift and slope at 4 pairs of k-points then give the values with the dopant, and those with the same carriers in a uniform background in its place. Those points lie away from the array's Bragg planes, on HSE06's surface for the nearest of 0.5, 1, 2 or 3 carriers in the cell. An ordered array also slows an orbital just by mixing in the host's states that it folds nearby, as a random alloy wouldn't. So the slope is divided by that which the same mixture of up to 14 of the nearest would have in the rigid bands. The Fermi level and the edges keep the array's repulsion between those states, except among nearly level ones, whose mean is taken. The optical mass is ne²/ε₀ωp², with ωp unscreened, so a measured plasma edge lies lower by about √ε∞. It has no enhancement by phonons. None of these functionals has the carriers' dynamical screening, which narrows a real doped crystal's gap, and only the hybrid has part of their exchange. The absorption edge is the lowest vertical transition that the carriers don't block, whether or not it's allowed, with no excitons or band tails. The band that holds no carriers is taken to shift as its edge does. The array folds host states near the conduction edge onto each other, and the dopant's self-consistent potential mixes them. The scattering potential is the root-mean-square matrix element between those that first become nearly level, about 0.39 eV from the edge and 1.03 Å⁻¹ apart, times the cell's volume. Where a second band is nearly level at the same wavevector, the mean includes the element with it too, which may be zero by symmetry. In the Born approximation the rate of scattering between them goes as its square. It isn't a mobility, and says nothing of scattering between other states. It's left out where the dopant mixes them strongly with further levels.", "known_error": "The masses missed our check against measured plasma energies: for 10 pairs of host and dopant, HSE06's median error was 32%, and the meta-GGAs' 19 to 34%. In HSE06, Mo in In₂O₃ got no mass, and counts as a miss. P in Ge was within 1%, Sn in In₂O₃ about 10% too light, C in GaAs 45% too heavy, and Nb in SrTiO₃ 65% too light. Two labs' masses for Al in ZnO themselves differ by a factor of 1.8. The rise of the absorption edge, or of the Fermi level over the valence edge, missed our check: for 10 donors in oxides and GaN, HSE06's was always above the measured one, by a median of 0.24 eV, or 82%, and the meta-GGAs' by 0.23 to 0.29 eV. It had the right order in 39 of the 41 pairs of one lab's samples that differ by over 0.05 eV. The gap's narrowing by carriers missed our check: for Si in β-Ga₂O₃ and Zn in GaAs, HSE06 gave only about 12% of that inferred from measurements, and the meta-GGAs about 5%. In our tests on F in ZnO and Al in Si, a cutoff of 620 eV with finer grids moved the meta-GGAs' change of gap, Fermi level and mass by at most 1%. For Al in 54 atoms of Si, a finer k-mesh moved HSE06's by 3%, 1% and under 1%. The array's shape matters. For 147 dopants in two shapes of cell, scaled to one concentration, r²SCAN's change of gap differed by a median of 0.012 eV (28% of it), and for one in ten by over 0.04 eV, or more than its own size. Between two shapes of cell, for 120 donors and acceptors in r²SCAN, the dopant's effect on the Fermi level differed by a median of 0.006 eV (2% of its depth), and for one in ten by over 0.04 eV (9%). Its effect on the mass differed by under 4% of the mass for nine in ten. ", "HSE06, a screened hybrid": {"k_mesh": "2×2×2, shifted off Γ", "spin": "It was run without spin.", "outcome": "Each dopant gives 1 free electron to the host's conduction band, or 1.1×10²¹ cm⁻³.", "undoped_gap_eV": 2.283, "gap_change_eV": -0.014, "conduction_edge": {"shift_eV": -0.12, "weight_kept_percent": 99, "on_the_dopant_percent": 2.9}, "valence_edge": {"shift_eV": -0.106, "weight_kept_percent": 96, "on_the_dopant_percent": 2.1}, "next_valleys": [{"band": "conduction", "at": "L", "from_the_edge_when_undoped_eV": 0.398, "change_eV": 0.038}], "free_electrons": {"with_the_dopant": {"fermi_level_above_the_conduction_edge_eV": 0.757, "fermi_level_above_the_valence_edge_eV": 3.026, "absorption_edge's_rise_eV": 0.801, "optical_mass_in_electron_masses": 0.282, "unscreened_plasma_energy_eV": 2.33}, "undoped_in_a_uniform_background": {"gap_change_eV": -0.024, "fermi_level_above_the_conduction_edge_eV": 0.724, "absorption_edge's_rise_eV": 0.759, "optical_mass_in_electron_masses": 0.273, "unscreened_plasma_energy_eV": 2.37}, "undoped_with_rigid_bands": {"fermi_level_above_the_conduction_edge_eV": 0.731, "absorption_edge's_rise_eV": 0.79, "optical_mass_in_electron_masses": 0.275, "unscreened_plasma_energy_eV": 2.36, "states_at_the_fermi_level_per_eV_cm3": 7.1e+21}}, "band_at_the_fermi_surface": {"slope_over_the_undoped_band's": 0.97, "at_each_pair_of_k_points": [1.01, 0.97, 0.97, 0.97], "with_only_the_seven_nearest_put_down_to_the_array": 0.96, "with_the_array's_own_slowing": 0.94, "weight_kept_percent": 95, "on_the_dopant_percent": 3.9, "mostly_in_its_shell": "s", "on_the_replaced_atom_when_undoped_percent": 2.8}, "scattering_potential_for_electrons_eV_ang3": 32.0}, "r²SCAN, a meta-GGA": {"k_mesh": "6×6×6, shifted off Γ", "spin": "It was run without spin.", "outcome": "Each dopant gives 1 free electron to the host's conduction band, or 1.1×10²¹ cm⁻³.", "undoped_gap_eV": 1.86, "gap_change_eV": 0.003, "conduction_edge": {"shift_eV": -0.112, "weight_kept_percent": 99, "on_the_dopant_percent": 2.6}, "valence_edge": {"shift_eV": -0.114, "weight_kept_percent": 96, "on_the_dopant_percent": 2.1}, "next_valleys": [{"band": "conduction", "at": "L", "from_the_edge_when_undoped_eV": 0.355, "change_eV": 0.025}], "free_electrons": {"with_the_dopant": {"fermi_level_above_the_conduction_edge_eV": 0.709, "fermi_level_above_the_valence_edge_eV": 2.572, "absorption_edge's_rise_eV": 0.766, "optical_mass_in_electron_masses": 0.29, "unscreened_plasma_energy_eV": 2.3}, "undoped_in_a_uniform_background": {"gap_change_eV": -0.015, "fermi_level_above_the_conduction_edge_eV": 0.689, "absorption_edge's_rise_eV": 0.73, "optical_mass_in_electron_masses": 0.28, "unscreened_plasma_energy_eV": 2.34}, "undoped_with_rigid_bands": {"fermi_level_above_the_conduction_edge_eV": 0.693, "absorption_edge's_rise_eV": 0.748, "optical_mass_in_electron_masses": 0.282, "unscreened_plasma_energy_eV": 2.33, "states_at_the_fermi_level_per_eV_cm3": 7.2e+21}, "rigid_bands'_change_with_spin_orbit_coupling": {"fermi_level's_depth_eV": -0.004, "optical_mass_percent": 1}}, "band_at_the_fermi_surface": {"slope_over_the_undoped_band's": 0.97, "at_each_pair_of_k_points": [1.01, 0.96, 0.96, 0.97], "with_only_the_seven_nearest_put_down_to_the_array": 0.96, "with_the_array's_own_slowing": 0.94, "weight_kept_percent": 96, "on_the_dopant_percent": 3.7, "mostly_in_its_shell": "p", "on_the_replaced_atom_when_undoped_percent": 2.8}, "scattering_potential_for_electrons_eV_ang3": 27.0}, "TASK, a meta-GGA made for band gaps": {"k_mesh": "6×6×6, shifted off Γ", "spin": "It was run without spin.", "outcome": "Each dopant gives 1 free electron to the host's conduction band, or 1.1×10²¹ cm⁻³.", "undoped_gap_eV": 2.618, "gap_change_eV": 0.003, "conduction_edge": {"shift_eV": -0.11, "weight_kept_percent": 99, "on_the_dopant_percent": 2.5}, "valence_edge": {"shift_eV": -0.113, "weight_kept_percent": 96, "on_the_dopant_percent": 1.9}, "next_valleys": [{"band": "conduction", "at": "L", "from_the_edge_when_undoped_eV": 0.263, "change_eV": 0.021}], "free_electrons": {"with_the_dopant": {"fermi_level_above_the_conduction_edge_eV": 0.602, "fermi_level_above_the_valence_edge_eV": 3.223, "absorption_edge's_rise_eV": 0.665, "optical_mass_in_electron_masses": 0.312, "unscreened_plasma_energy_eV": 2.22}, "undoped_in_a_uniform_background": {"gap_change_eV": -0.04, "fermi_level_above_the_conduction_edge_eV": 0.592, "absorption_edge's_rise_eV": 0.612, "optical_mass_in_electron_masses": 0.299, "unscreened_plasma_energy_eV": 2.26}, "undoped_with_rigid_bands": {"fermi_level_above_the_conduction_edge_eV": 0.592, "absorption_edge's_rise_eV": 0.652, "optical_mass_in_electron_masses": 0.302, "unscreened_plasma_energy_eV": 2.25}}, "band_at_the_fermi_surface": {"slope_over_the_undoped_band's": 0.97, "at_each_pair_of_k_points": [0.99, 0.96, 0.96, 0.97], "with_only_the_seven_nearest_put_down_to_the_array": 0.96, "with_the_array's_own_slowing": 0.94, "weight_kept_percent": 95, "on_the_dopant_percent": 3.8, "mostly_in_its_shell": "p", "on_the_replaced_atom_when_undoped_percent": 2.9}, "scattering_potential_for_electrons_eV_ang3": 25.0}, "LAK, a meta-GGA made for gaps and bonding": {"k_mesh": "6×6×6, shifted off Γ", "spin": "It was run without spin.", "outcome": "Each dopant gives 1 free electron to the host's conduction band, or 1.1×10²¹ cm⁻³.", "undoped_gap_eV": 2.134, "gap_change_eV": -0.005, "conduction_edge": {"shift_eV": -0.115, "weight_kept_percent": 99, "on_the_dopant_percent": 2.8}, "valence_edge": {"shift_eV": -0.11, "weight_kept_percent": 96, "on_the_dopant_percent": 2.0}, "next_valleys": [{"band": "conduction", "at": "L", "from_the_edge_when_undoped_eV": 0.256, "change_eV": 0.03}], "free_electrons": {"with_the_dopant": {"fermi_level_above_the_conduction_edge_eV": 0.594, "fermi_level_above_the_valence_edge_eV": 2.722, "absorption_edge's_rise_eV": 0.634, "optical_mass_in_electron_masses": 0.298, "unscreened_plasma_energy_eV": 2.27}, "undoped_in_a_uniform_background": {"gap_change_eV": -0.01, "fermi_level_above_the_conduction_edge_eV": 0.57, "absorption_edge's_rise_eV": 0.606, "optical_mass_in_electron_masses": 0.288, "unscreened_plasma_energy_eV": 2.31}, "undoped_with_rigid_bands": {"fermi_level_above_the_conduction_edge_eV": 0.572, "absorption_edge's_rise_eV": 0.617, "optical_mass_in_electron_masses": 0.288, "unscreened_plasma_energy_eV": 2.31, "states_at_the_fermi_level_per_eV_cm3": 8.3e+21}}, "band_at_the_fermi_surface": {"slope_over_the_undoped_band's": 0.97, "at_each_pair_of_k_points": [1.01, 0.96, 0.96, 0.97], "with_only_the_seven_nearest_put_down_to_the_array": 0.96, "with_the_array's_own_slowing": 0.94, "weight_kept_percent": 95, "on_the_dopant_percent": 3.8, "mostly_in_its_shell": "s", "on_the_replaced_atom_when_undoped_percent": 2.8}, "scattering_potential_for_electrons_eV_ang3": 29.0}}, "run_times": ["PBEsol relaxation of a doped cell in VASP, 6 runs (64 atoms): 238 to 583 s each on 16 vCPUs (AMD EPYC, Intel Xeon).", "r²SCAN relaxation of a doped cell in VASP, 2 runs (64 atoms): 1,655 to 6,956 s each on 32 vCPUs (AMD EPYC, Intel Xeon).", "r²SCAN relaxation of a doped cell in VASP (32 atoms): 689 s on 16 vCPUs (AMD EPYC).", "r²SCAN bands of the doped cell in VASP (32 atoms): 552 s on 32 vCPUs (AMD EPYC).", "r²SCAN stress of the doped cell in VASP (32 atoms): 1,027 s on 16 vCPUs (Intel Xeon).", "r²SCAN stress of the undoped cell in VASP (32 atoms): 953 s on 16 vCPUs (AMD EPYC).", "r²SCAN bands of the undoped cell in VASP (32 atoms): 314 s on 32 vCPUs (AMD EPYC).", "r²SCAN bands of the undoped cell with carriers in a uniform background in VASP (32 atoms): 436 s on 32 vCPUs (AMD EPYC).", "TASK bands of the doped cell in VASP (32 atoms): 742 s on 32 vCPUs (AMD EPYC).", "TASK bands of the undoped cell in VASP (32 atoms): 491 s on 32 vCPUs (AMD EPYC).", "TASK bands of the undoped cell with carriers in a uniform background in VASP (32 atoms): 398 s on 32 vCPUs (Intel Xeon).", "LAK bands of the doped cell in VASP (32 atoms): 300 s on 32 vCPUs (AMD EPYC).", "LAK bands of the undoped cell in VASP (32 atoms): 582 s on 32 vCPUs (AMD EPYC).", "LAK bands of the undoped cell with carriers in a uniform background in VASP (32 atoms): 332 s on 32 vCPUs (Intel Xeon).", "HSE06 bands of the doped cell in VASP (32 atoms): 1,218 s on 32 vCPUs (Intel Xeon).", "HSE06 bands of the undoped cell in VASP (32 atoms): 1,168 s on 32 vCPUs (AMD EPYC).", "HSE06 bands of the undoped cell with carriers in a uniform background in VASP (32 atoms): 1,867 s on 32 vCPUs (Intel Xeon)."]}